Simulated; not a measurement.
{"formula": "Ca2LaRuO6", "space_group": "Pc", "property": "lattice thermal conductivity", "of": {"temperature_K": 300}, "method": {"name": "the phonons' Boltzmann equation with three-phonon, four-phonon and isotope scattering but none by spins, and wave-like tunnelling between branches, on forces from r²SCAN", "program": "The DFT code, phono3py 4.13 and FourPhonon 1.3, with our own scripts for the force constants", "known_error": "In our test of r²SCAN near 300 K on 44 crystals that are bonded in three dimensions, it lay typically 13% above single crystals' measured values and 50% above polycrystals', and one in ten was off by a factor of 2. None of those was a metal or a magnet, or held hydrogen."}, "notes": ["The crystal is taken as perfectly ordered, and any mixing of its elements on one kind of site, as in a solid solution, would usually lower the conductivity, and greatly if their masses differ widely.", "The conductivity is a mean over directions, for the perfect lattice as it is at 0 K, whether or not that survives to this temperature.", "The force constants were fitted to the forces in 70 randomly displaced supercells, with Born charges found by perturbation theory with PBEsol+U, on the crystal as relaxed in that, with a U of 3.5 eV on Ru.", "The forces are those of the antiferromagnetic state that was calculated, at 0 K. Heat that the spins carry is left out, and so is their scattering of phonons. That scattering would lower the lattice's part, above all where the spins are disordered. In our test at 300 K, MnF₂, MnO and MnTe, and NiO and Fe₂O₃ with a U, came out at 0.7 to 1.4 times their measured conductivities, but Cr₂O₃ at 3.4 times.", "The strongest bonds set the cubic forces' share, which says little of a loosely held atom.", "The carriers' medians are weighted by the heat that each mode carries, and that of the free path needn't be the product of the other two. These medians follow whichever modes still carry the heat, so more scattering can raise them.", "Branches are counted from the lowest at each wavevector.", "The phonons' mesh has 315 wavevectors, and a listed mode's share of the heat is that of all its equivalent wavevectors together. The modes nearest Γ also stand for the longer waves that the mesh misses, so their shares, and those of the lowest frequencies, depend on the mesh.", "Tunnelling between branches is in the conductivity, and is left out of the shares of the heat and of the medians.", "The heat capacity and the diffusivity too are the vibrations' alone.", "Wavevectors q are in the reciprocal axes of the conventional cell.", "The remaining notes are on the crystal's structure and ground state.", "r²SCAN can choose the wrong magnetic order, or give one to a crystal that really has none."], "caution": "The crystal's structure or ground state is in some doubt; see the notes after the results.", "structure": {"cell": {"a": 5.603, "b": 5.854, "c": 9.805, "beta": 124.66}, "sites": [["Ca", "2a", 0, 0.1905, 0], ["Ca", "2a", 0.2649, 0.2467, 0.7475], ["La", "2a", 0.5256, 0.305, 0.4938], ["Ru", "2a", 0.7631, 0.2497, 0.2453], ["O", "2a", 0.0978, 0.2018, 0.4751], ["O", "2a", 0.423, 0.2932, 0.0181], ["O", "2a", 0.5323, 0.0679, 0.2967], ["O", "2a", 0.6549, 0.4703, 0.8099], ["O", "2a", 0.8767, 0.0264, 0.6816], ["O", "2a", 0.9968, 0.4298, 0.1947]], "relaxed_in": "r²SCAN", "starting_structure": "a calculated one from the Materials Project"}, "values": {"conductivity_W_per_m_K": 2.1, "conductivity_by_axis_W_per_m_K": {"a": 2.0, "b": 2.2, "c": 2.1}, "isotopically_pure_conductivity_W_per_m_K": 2.1, "conductivity_in_100_nm_grains_W_per_m_K": 1.6, "conductivity_by_axis_within_one_100_nm_grain_W_per_m_K": {"a": 1.6, "b": 1.7, "c": 1.6}, "frequency_below_which_heat_is_carried_in_100_nm_grains_cm-1": {"50%": 57, "90%": 267}, "percent_of_heat_by_the_lowest_three_branches_in_100_nm_grains": 73, "lattice_thermal_diffusivity_mm2_per_s": 0.83, "isochoric_heat_capacity_MJ_per_m3_K": 2.52, "heat_carriers": {"median_free_path_nm": 29, "median_speed_km_per_s": 3.2, "median_lifetime_ps": 7.4, "percent_of_heat_capacity_that_carries_half_the_heat": 0.29}, "frequency_below_which_heat_is_carried_cm-1": {"50%": 51, "90%": 196}, "percent_of_heat_by_frequency_cm-1": {"0 to 50": 46, "50 to 100": 37, "100 to 150": 3, "150 to 200": 4, "200 to 250": 2, "250 to 300": 2, "300 to 350": 2, "over 350": 4}, "percent_of_heat_by_branch": {"1": 26, "2": 31, "3": 22, "4": 1, "5": 1, "6": 1, "7 to 60": 16}, "modes_that_carry_the_most_heat": [{"branch": 1, "at": "q = (0, 1/7, 0)", "equivalent_wavevectors": 2, "frequency_cm-1": 28, "speed_km_per_s": 3.4, "lifetime_ps": 30, "percent_of_heat": 4.2}, {"branch": 2, "at": "q = (1/9, 0, −1/5)", "equivalent_wavevectors": 2, "frequency_cm-1": 27, "speed_km_per_s": 3.4, "lifetime_ps": 35, "percent_of_heat": 4.2}, {"branch": 3, "at": "q = (0, 1/7, 0)", "equivalent_wavevectors": 2, "frequency_cm-1": 51, "speed_km_per_s": 5.8, "lifetime_ps": 9.8, "percent_of_heat": 4.0}, {"branch": 3, "at": "q = (0, 0, 1/5)", "equivalent_wavevectors": 2, "frequency_cm-1": 53, "speed_km_per_s": 5.9, "lifetime_ps": 11, "percent_of_heat": 3.9}, {"branch": 3, "at": "q = (1/9, 0, −1/5)", "equivalent_wavevectors": 2, "frequency_cm-1": 48, "speed_km_per_s": 6.1, "lifetime_ps": 9.3, "percent_of_heat": 3.5}, {"branch": 3, "at": "q = (1/9, 1/7, −1/5)", "equivalent_wavevectors": 4, "frequency_cm-1": 69, "speed_km_per_s": 5.4, "lifetime_ps": 6.2, "percent_of_heat": 3.5}, {"branch": 2, "at": "q = (0, 1/7, 0)", "equivalent_wavevectors": 2, "frequency_cm-1": 31, "speed_km_per_s": 3.7, "lifetime_ps": 19, "percent_of_heat": 3.1}, {"branch": 1, "at": "q = (1/9, 0, 0)", "equivalent_wavevectors": 2, "frequency_cm-1": 28, "speed_km_per_s": 3.5, "lifetime_ps": 22, "percent_of_heat": 2.8}], "heat_capacity_weighted_anharmonic_linewidth_percent_of_frequency": 3.2, "cubic_forces_at_classical_thermal_displacements_percent_of_harmonic": 16, "four_phonon_percent_of_heat_carrying_phonons_scattering": 14, "tunnelling_percent_of_conductivity": 22}, "ground_state": {"method": "r²SCAN", "program": "dft", "energy_above_hull_meV_per_atom": 0, "magnetic_order": "antiferromagnetic"}, "notes_on_the_results": {"notes": ["The conductivity would be 17% higher without four-phonon scattering, and unchanged in the relaxation-time approximation.", "Our own correction for the longest sound waves, which phono3py's mesh samples poorly, gives 17% of the conductivity.", "The grains' walls are taken to scatter every phonon. The conductivity in grains includes 0.45 W/(m K) of tunnelling, which was calculated again with the walls' scattering added to the modes' widths. The values by axis within one grain include tunnelling.", "Tunnelling isn't calculated again for the mean values without four-phonon scattering and with one isotope of each element, but is held at 0.45 W/(m K).", "By the fitted force constants, the lowest optical mode at Γ is 86 cm⁻¹, with 53% of its kinetic energy on La, 20% on Ru and 17% on O; and the lowest mode of the waves that double the cell, at q = (0, 0, 1/2), is 60 cm⁻¹, moving the atoms mostly along a, with 41% of its kinetic energy on La, 24% on O, 17% on Ru and 17% on Ca. A mode can be low because its atoms are heavy, so these shares needn't show which atom is held most loosely.", "A separate calculation of its harmonic spectrum, by frozen waves, found no imaginary mode at its own wavevectors.", "The remaining notes are on the crystal's structure and ground state.", "Without a U, the gap in r²SCAN of a compound with moments on an open d shell can be several times too narrow.", "The ground state leaves out spin–orbit coupling, which is strong on Ru, and can change or remove the moments, and with them the order and any gap."]}, "run_times": {"this_property": ["Drawing of randomly displaced supercells: 5 s on 4 vCPUs (Intel Xeon).", "r²SCAN single point, 11 runs (spin-polarised): from 5 s (160 atoms, 4 k-points) to 6 s (200 atoms, 4 k-points) on one H100 GPU, summing to 58 s.", "r²SCAN single point, 49 runs (spin-polarised): from 44 s (160 atoms, 4 k-points) to 6.2 min (200 atoms, 12 k-points) on 16 vCPUs, summing to 90 min.", "r²SCAN single point, 14 runs (spin-polarised): from 77 s (160 atoms, 2 k-points) to 4.5 min (120 atoms, 4 k-points) on 4 vCPUs, summing to 41 min.", "PBEsol+U single point (40 atoms, 16 k-points, spin-polarised): 10 s on 16 vCPUs (AMD EPYC).", "PBEsol+U single point (40 atoms, 75 k-points, spin-polarised): 5 s on one H100 GPU.", "PBEsol+U relaxation (40 atoms, 16 k-points, spin-polarised, 5 steps): 46 s on 4 vCPUs (Intel Xeon 6975P-C).", "PBEsol+U single point with band energies, 2 runs (40 atoms, 75 k-points, spin-polarised): 1.9 min (bands at 36 k-points) and 2.5 min (bands at 69 k-points) on 16 vCPUs (AMD EPYC).", "PBEsol+U single point with band energies (40 atoms, 75 k-points, bands at 10 k-points, spin-polarised): 5 s on one H100 GPU.", "PBEsol+U DFPT permittivity and Born charges with their ground state (40 atoms, 32 k-points, 32-point k-mesh for the field's response in a reduced basis, spin-polarised): 17 min on 16 vCPUs (AMD EPYC).", "phono3py and FourPhonon, phonon Boltzmann transport with three-phonon scattering and randomly sampled four-phonon processes, after a fit of force constants to given forces (20 atoms, 315 three-phonon q-points): 14 min on 16 vCPUs (AMD EPYC).", "Together these used 36 vCPU-hours and 67 s of an H100."]}}